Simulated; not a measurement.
{"formula": "Li3NiCoMnO6", "space_group": "C2", "property": "relaxed structure and ground state", "method": {"name": "PBE+U (U = 6.2 eV on Ni, 3.32 eV on Co and 3.9 eV on Mn)", "program": "dft", "in_general": "The crystal is relaxed with density functional theory in a plane-wave PAW code, using PBE+U, with spin. That is PBE, a GGA functional, with Dudarev's U of 2.4 eV on V, 2.8 eV on Cr, 3.9 eV on Mn, 3.5 eV on Fe, 3.32 eV on Co, 6.2 eV on Ni, 4.38 eV on Mo and 6.2 eV on W. DFT starts from a learned potential's guess (PET-MAD or PET-OMat) where that lies near the starting structure, and from the starting structure too where the guess goes far. A few collinear magnetic orders are tried wherever a moment survives, and the relaxation keeps the starting symmetry unless such an order, or an order of the orbitals, lowers it. All this is at 0 K, for perfectly ordered crystals, without zero-point energy, spin–orbit coupling or long-range dispersion forces. Each U acts on the metal's d orbitals, made orthogonal to its neighbours' orbitals. The values are those that Wang et al. use (2021, Sci. Rep. 11, 15496), but we refitted V's, Cr's and Fe's to measured enthalpies, since theirs act on other orbitals and are too strong on these. With a U the d electrons can settle in several states, so the DFT code searches for the lowest within the cell. Where its orbitals have less symmetry than the crystal, the atoms are free to follow.", "caveats": ["The reference energies of O₂, F₂, Cl₂ and each metal with a U, and most values of U, were fitted to measured formation enthalpies, which may have included this crystal's.", "The real crystal has Ni, Co and Mn mixed on one site. This is an ordered model of it."]}, "structure": {"cell": {"a": 5.024, "b": 8.702, "c": 5.075, "beta": 109.35}, "sites": [["Li", "2a", 0, 0, 0], ["Li", "2a", 0, 0.3356, 0], ["Li", "2a", 0, 0.6727, 0], ["Ni", "2b", 0, 0.1684, 0.5], ["Co", "2b", 0, 0.8352, 0.5], ["Mn", "2b", 0, 0.5019, 0.5], ["O", "4c", 0.2216, 0.6674, 0.7265], ["O", "4c", 0.2472, 0.4919, 0.2771], ["O", "4c", 0.2501, 0.3459, 0.7237]], "relaxed_in": "PBE+U (U = 6.2 eV on Ni, 3.32 eV on Co and 3.9 eV on Mn)", "starting_structure": "a calculated one from the Materials Project", "before_relaxation": {"space_group": "C2", "cell": {"a": 5.041, "b": 8.854, "c": 5.12, "beta": 108.85}, "sites": [["Li", "2a", 0, 0, 0], ["Li", "2a", 0, 0.3322, 0], ["Li", "2a", 0, 0.6652, 0], ["Ni", "2b", 0, 0.1656, 0.5], ["Co", "2b", 0, 0.8304, 0.5], ["Mn", "2b", 0, 0.4996, 0.5], ["O", "4c", 0.2273, 0.658, 0.7309], ["O", "4c", 0.2406, 0.496, 0.2742], ["O", "4c", 0.2451, 0.3435, 0.7255]]}}, "values": {"volume_Å3_per_atom": 8.72, "density_g_per_cm3": 4.59, "formation_energy_eV_per_atom": -1.803, "band_gap_eV": 1.93, "least_direct_gap_eV": 1.93, "magnetic_order": "antiferromagnetic", "net_spin_moment_μB_per_formula_unit": 0.0, "largest_atomic_spin_moment_μB": 2.79}, "notes_on_the_results": {"notes": ["Relaxed Li₃NiCoMnO₆: space group C2, 12 atoms in the primitive cell, 8.72 Å³ per atom, 4.59 g/cm³", "Neighbours: Li1, Li2 and Li3 have 6 O at 2.04 to 2.20 Å [LiO₆ octahedron, angles 82 to 98°]. Ni has 6 O (2 at 2.07 and 4 at 2.08 Å) [NiO₆ octahedron, angles 84 to 96°]. Co has 6 O (4 at 1.95 and 2 at 1.96 Å) [CoO₆ octahedron, angles 83 to 93°]. Mn has 6 O (4 at 1.94 and 2 at 1.95 Å) [MnO₆ octahedron, angles 84 to 92°]. O1, O2 and O3 have 1 Mn at 1.94 to 1.95 Å, 1 Co at 1.95 to 1.96 Å, 3 Li at 2.04 to 2.20 Å and 1 Ni at 2.07 to 2.08 Å. The shortest Li–Li distance is 2.85 Å, Ni–Co 2.90 Å, Ni–Mn 2.90 Å, Co–Mn 2.90 Å, Li–Co 2.90 Å, Li–Mn 2.92 Å and Li–Ni 2.92 Å.", "Formation energy: −1.803 eV per atom, from bcc Li (space group Im-3m), Ni's fitted energy, Co's fitted energy, Mn's fitted energy and O₂'s fitted energy.", "Magnetism: antiferromagnetic, with no net moment. Spins are opposed in all of the Mn–Ni pairs at 2.90 Å. The moments within atomic spheres, whose radii are about 0.4 of each atom's shortest bond and so grow with it, are Ni ±1.67, Mn ±2.79, O1 ±0.07, O2 ±0.07, O3 ±0.07 μB.", "This is the lowest state found from 18 collinear starts. On the structure relaxed from parallel spins, rougher runs with fewer k-points give the states these energies in meV per Ni or Mn atom, by the share of pairs that are opposed: this order (all of Mn–Ni at 2.90 Å, none at 5.08 Å and all of Ni–Ni at 5.08 Å), −7.5; 2/3 of Mn–Ni at 2.90 Å, all at 5.08 Å and none of Ni–Ni at 5.08 Å, −7.3; 2/3 of Mn–Ni at 2.90 Å, half at 5.08 Å and none of Ni–Ni at 5.08 Å, −6.9; Mn opposed to Ni (all of Mn–Ni at 2.90 Å, all at 5.08 Å and none of Ni–Ni at 5.08 Å), −6.7; parallel, 0. With each relaxed and with the full k-points, this state lies 7.7 meV per Ni or Mn atom below parallel spins. In the rougher runs, another order has nearly this one's energy, and a gap in PBE+U that is about 0.3 eV narrower. The list leaves out further states, from −6.9 up.", "Occupations of the d shells' natural orbitals, out of 1 for each spin, with U = 3.32 eV on Co and 3.9 eV on Mn and 6.2 eV on Ni: Ni, majority 1.00 × 5 and minority 1.00 × 2, 0.99, 0.15 × 2; Co, majority 0.99 × 3, 0.36 × 2 and minority 1.00 × 2, 0.99, 0.34 × 2; Mn, majority 1.00 × 3, 0.55 × 2 and minority 0.31 × 2, 0.11 × 2, 0.10.", "A run that starts from free atoms' orbitals, with high parallel spins, ends instead in another insulating state. Before any relaxation, that lies 107 meV per atom above the lowest state that a search of the orbitals finds.", "Band gap (PBE+U): 1.93 eV, direct. That is in the zone of the magnetic cell, which is twice as large as the crystal's primitive cell and folds its bands."]}, "run_times": {"this_calculation": ["PBE+U single point, 22 runs: from 8 s (12 atoms, 4×4×4 k-mesh, spin-polarised, light settings) to 1.9 min (12 atoms, 180 k-points, spin-polarised, light settings) on 4 vCPUs, summing to 10 min.", "PBE+U single point, 5 runs (spin-polarised): from 11 s (12 atoms, 448 k-points) to 37 s (24 atoms, 225 k-points) on 16 vCPUs, summing to 97 s.", "PBE+U search for the lowest filling of the orbitals, 2 runs (12 atoms, 3×3×3 k-mesh, spin-polarised, light settings): 74 s to 2.9 min each on 4 vCPUs (AMD EPYC).", "PBE+U relaxation, 3 runs (spin-polarised): from 13 s (12 atoms, 100 k-points, 6 steps) to 56 s (24 atoms, 225 k-points, 4 steps) on 16 vCPUs (AMD EPYC), summing to 1.7 min.", "PBE+U single point with band energies, 2 runs (24 atoms, 225 k-points, spin-polarised): 17 s (bands at 32 k-points) and 30 s (bands at 79 k-points) on 16 vCPUs (AMD EPYC).", "Together these used 2.0 vCPU-hours."]}}